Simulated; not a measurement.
{"formula": "Ca2AuSn2", "space_group": "C2/m", "property": "electric field gradients and quadrupole couplings", "method": {"name": "r²SCAN", "program": "dft", "known_error": "These runs use's own PAW data, which differ from the ground state's."}, "notes": ["The gradients are for atoms at rest. Vzz is the tensor's principal value of largest size. A coupling is the size of eQVzz/h, for the isotope's tabulated quadrupole moment Q (Stone, IAEA, INDC(NDS)-0833, 2021). A site's number counts its element's sites in the structure's order.", "Spin–orbit coupling is left out, which can move the gradients at and beside Au and Sn. In our tests it moved some heavy elements' by next to nothing, and Bi's in Bi₂Se₃ by over half."], "caution": "Some of these results are doubtful; see the notes after them.", "values": {"sites": {"Ca1": {"Vzz_1e21_V_per_m2": 0.76, "asymmetry": 0.11, "isotope": "43Ca", "quadrupole_coupling_size_MHz": 0.749, "highest_NQR_line_MHz": 0.16}, "Ca2": {"Vzz_1e21_V_per_m2": 0.5, "asymmetry": 0.84, "isotope": "43Ca", "quadrupole_coupling_size_MHz": 0.497, "highest_NQR_line_MHz": 0.098}, "Au": {"Vzz_1e21_V_per_m2": 17.1, "asymmetry": 0.17, "Vzz_axis": "towards a neighbouring Sn", "isotope": "197Au", "quadrupole_coupling_size_MHz": 226, "highest_NQR_line_MHz": 114}, "Sn1": {"Vzz_1e21_V_per_m2": 14.6, "asymmetry": 0.11}, "Sn2": {"Vzz_1e21_V_per_m2": 13.0, "asymmetry": 0.52}}}, "structure": {"cell": {"a": 11.22, "b": 4.693, "c": 11.288, "beta": 116.93}, "sites": [["Ca", "4i", 0.0123, 0, 0.3306], ["Ca", "4i", 0.1842, 0, 0.1124], ["Au", "4i", 0.2764, 0, 0.6644], ["Sn", "4i", 0.3541, 0, 0.4437], ["Sn", "4i", 0.4739, 0, 0.1143]], "relaxed_in": "r²SCAN", "starting_structure": "a calculated one from the Alexandria database"}, "ground_state": {"method": "r²SCAN", "program": "dft", "energy_above_hull_meV_per_atom": 6, "magnetic_order": "none"}, "notes_on_the_results": {"notes": ["By Löwdin's projections in the DFT code, Au's d orbitals hold 9.63 electrons, and dxy + dx²−y² − (dxz + dyz)/2 − dz² is −0.03, with z along the axis of Vzz. These counts move charge from anions to cations, so they compare only between sites with like neighbours, and to about 0.03 electron. A positive imbalance makes Vzz more positive, but uneven p orbitals, which aren't counted, often outweigh it.", "The gradient at Au is less sure than the known error says. Those of linear gold(I) were 11 to 38% too small, and those of square-planar gold(III) up to 1.9 mm/s off, most of all where the measured one is near zero.", "At Ca1, Ca2, Sn1 and Sn2, a coarser mesh of k-points may change the gradient by up to a quarter, or by 0.04 × 10²¹ V/m² where it is small.", "Where the asymmetry is near 1, Vzz's sign and axis say little."]}, "run_times": {"this_property": ["r²SCAN single point with electric field gradients (10 atoms, 1,701 k-points): 1.7 min on 16 vCPUs (Intel Xeon).", "r²SCAN single point with electric field gradients on a coarser k-mesh as a check (10 atoms, 800 k-points): 1.8 min on 4 vCPUs (Intel Xeon).", "r²SCAN single point (10 atoms, 450 k-points): 22 s on 16 vCPUs (AMD EPYC).", "Together these used 40 vCPU-minutes."]}}